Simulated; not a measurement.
{"formula": "Li2Ti2O5", "space_group": "C2/m", "property": "refractive index and optical absorption", "method": {"name": "r²SCAN by independent particles, moved to HSE06's gap, without excitons, local fields, phonons or spin–orbit coupling", "program": "dft", "known_error": "In our tests on 54 crystals with direct gaps over 1.2 eV, it missed the refractive index measured below the gap by 3% on average, while Abbe numbers were about a quarter too high, and absorption near the edge was often only half the measured."}, "notes": ["The onsets share the error of HSE06's gap. In our tests on 35 oxides of early transition metals to which it gave over 4 eV, HSE06's gap was always wider than the measured one, mostly an edge of absorption, by 1.0 eV on average.", "The remaining notes are on the crystal's structure and ground state.", "In a wide-gap oxide of Ti, V, Nb, Ta, Mo or W, the gap in r²SCAN is typically 0 to 15% below the measured edge of absorption, by our tests."], "caution": "The crystal's structure or ground state is in some doubt; see the notes after the results.", "structure": {"cell": {"a": 12.356, "b": 3.455, "c": 5.317, "beta": 92.32}, "sites": [["Li", "4i", 0.3287, 0, 0.4315], ["Ti", "4i", 0.1448, 0, 0.0775], ["O", "2a", 0, 0, 0], ["O", "4i", 0.1597, 0, 0.4052], ["O", "4i", 0.323, 0, 0.059]], "relaxed_in": "r²SCAN", "starting_structure": "a calculated one from the Alexandria database"}, "values": {"refractive_index_at_long_wavelengths": 1.88, "electronic_permittivity": 3.53, "refractive_index_at_589_nm": 1.92, "refractive_index_at_589_nm_by_polarisation": {"along b": 1.85, "at 44° from c": 1.87, "at 46° from a": 2.04}, "birefringence_at_long_wavelengths": 0.169, "birefringence_at_589_nm": 0.187, "abbe_number": 29, "onset_of_direct_absorption_at_1_per_μm_eV": 5.08, "onset_above_band_gap_eV": 0.04, "onset_of_direct_absorption_at_10_per_μm_eV": 5.36, "direct_absorption_at_589_nm_per_μm": 0, "efficiency_of_an_ideal_solar_cell_0.5_μm_thick_by_direct_absorption_percent": 0.0}, "ground_state": {"method": "r²SCAN", "program": "dft", "energy_above_hull_meV_per_atom": 75, "magnetic_order": "none"}, "notes_on_the_results": {"notes": ["Every transition is moved up by 1.23 eV, which makes the least direct gap 5.04 eV, as in HSE06. That is also its band gap.", "The transition across r²SCAN's least direct gap, at Γ, is weak: its Kane energy 2|p|²/m is 0.38 eV, as a mean over polarisations. The first transition at that point whose mean Kane energy is 1 eV or more lies 0.91 eV higher.", "Some polarisation reaches 1 per μm at 5.04 eV, and at 5.48 eV all of them do, a spread of 0.43 eV. The first polarisation lies along b and the last at 5° from c, 90° apart.", "Up to 12 eV, the mean ε₂, smoothed by 0.1 eV, has peaks of 5.2 at 5.9 eV and 6.4 at 9.2 eV.", "The remaining notes are on the crystal's structure and ground state.", "Learned potentials relaxed some other structures of this formula and put them higher, and DFT didn't calculate them, so one may still be lower."]}, "run_times": {"this_property": ["HSE06 single point with band energies (9 atoms, 48 k-points, bands at 2 k-points): 12 s on 16 vCPUs (Intel Xeon).", "r²SCAN single point with independent-particle optics (9 atoms, 162 k-points, 66 bands, k·p interpolation between the k-points): 62 s on 4 vCPUs (Intel Xeon).", "r²SCAN single point with independent-particle optics (9 atoms, 162 k-points, 1 k-point for the optics, 26 empty bands): 16 s on 4 vCPUs (Intel Xeon).", "Together these used 8.4 vCPU-minutes."]}}